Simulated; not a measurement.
{"formula": "YIr2", "space_group": "Fd-3m", "property": "a structure, formation energy and energy above competing phases from up to four learned potentials", "method": {"name": "a look by learned potentials, starting from the crystal as relaxed in r²SCAN", "program": "UPET 0.3.1; MACE 0.3.16; ASE 3.30", "run_in": "the learned potential PET-MAD", "as_run": ["Learned potentials relaxed the crystal again, with its symmetry kept, so the structure and all values here come from their relaxations and not from DFT's. They give no moments and no gap. This is PET-MAD's structure."], "in_general": "Up to four learned potentials, and not DFT, relax the crystal, its elements and its likeliest competing phases: PET-MAD 1.6 and PET-OMATPES, which learned r²SCAN, and PET-OMat and MACE-MPA-0, which learned PBE. The first that suits it gives the values. None has dispersion or tells magnetic orders apart. For nine in ten dense, nonmagnetic crystals, volume was within 1% of r²SCAN's, and energy above competing phases within 25 meV per atom. ASE relaxes each structure, and our own scripts compare their energies. A gas is taken as a solid, with a fixed correction to r²SCAN's gas in the potentials that learned that functional."}, "notes": ["potential | learned from | space group | volume (Å³ per atom) | formation energy (eV per atom) | height above the lowest mixture (meV per atom)", "Fixed settings of the potentials' relaxations of a crystal and its competing phases, unless a run says otherwise: BFGS moves the atoms and the cell together, in steps of up to 0.15 Å, until the forces are under 0.003 eV/Å or ten energies in a row lie within 0.04 meV per atom. It stops after 300 steps, or fewer in a cell of over 20 atoms, and has then settled only if its energy moved by under 2 meV per atom in the last fifth of those steps."], "structure": {"origin_choice": 2, "cell": {"a": 7.539}, "sites": [["Y", "8a", 0.125, 0.125, 0.125], ["Ir", "16d", 0.5, 0.5, 0.5]], "relaxed_in": "r²SCAN", "starting_structure": "a measured one from the Crystallography Open Database"}, "values": {"volume_in_a_learned_potential_at_its_own_relaxed_structure_in_Å³_per_atom": 17.94, "formation_energy_in_a_learned_potential_at_its_own_relaxed_structures_in_eV_per_atom": -0.885, "energy_above_competing_phases_in_a_learned_potential_at_its_own_relaxed_structures_in_meV_per_atom": -150}, "notes_on_the_results": {"notes": ["Learned potentials relaxed the crystal again, with its symmetry kept, so the structure and all values here come from their relaxations and not from DFT's. They give no moments and no gap. This is PET-MAD's structure.", "Relaxed YIr₂: space group Fd-3m, 6 atoms in the primitive cell, 17.94 Å³ per atom, 14.60 g/cm³", "{\"group\": \"Fd-3m\", \"origin\": 2, \"cell\": {\"a\": 7.552}, \"sites\": [[\"Y\", \"8a\", 0.125, 0.125, 0.125], [\"Ir\", \"16d\", 0.5, 0.5, 0.5]]}", "Neighbours: Y has 12 Ir at 3.13 Å and 4 Y at 3.27 Å. Ir has 6 Ir at 2.67 Å and 6 Y at 3.13 Å [icosahedron].", "PET-MAD | r²SCAN | Fd-3m | 17.94 | −0.885 | −150", "PET-OMATPES | r²SCAN | Fd-3m | 17.91 | −0.878 | −139", "PET-OMat | PBE | Fd-3m | 18.14 | −0.818 | −145", "MACE-MPA-0 | PBE | Fd-3m | 18.18 | −0.797 | −149", "Each potential's energies are on its own scale. It relaxed the elements too, and the listed phases that were likeliest to compete: 4 compounds of other formulas. In PET-MAD the energy above these competing phases is −150 meV per atom, which is the height above the mixture.", "In each potential, the lowest mixture is 67% YIr₃ (structure by analogy, space group P6_3/mmc) and 33% YIr (from the Materials Project, space group Pm-3m), by atoms.", "Relaxing the crystal took 2 steps in PET-MAD, 2 steps in PET-OMATPES (from PET-MAD's result), 2 steps in PET-OMat and 3 steps in MACE-MPA-0."]}, "run_times": {"this_calculation": ["The learned potentials MACE-MPA-0, PET-MAD, PET-OMat and PET-OMATPES, relaxation in each, 9 runs: from 13 s (6 atoms) to 27 s (24 atoms) on 4 vCPUs (AMD EPYC), summing to 3.1 min."]}}